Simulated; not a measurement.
{"formula": "Hf2Ni2Ga", "space_group": "Cmmm", "property": "plasma frequency and Fermi velocity", "method": {"name": "r²SCAN", "program": "The DFT code and BoltzTraP2 26.3.1", "known_error": "In our tests on 28 metals, its plasma frequencies missed the measured ones by 13% in the median and were mostly too high, most of all in the magnets Fe and FeSn, at 1.7 and 2.6 times the measured."}, "notes": ["BoltzTraP2 interpolated the bands from 432 irreducible k-points. The sums over the Fermi surface are at 300 K, without spin–orbit coupling. The plasma frequency is Drude's, unscreened. All electrons are taken to have one mean free path λ, which isn't calculated. Correlations that make electrons heavier are left out."], "caution": "The crystal's structure or ground state is in some doubt; see the notes after the results.", "values": {"plasma_frequency_eV": 4.66, "rms_fermi_velocity_1e5_m_per_s": 4.71, "resistivity_times_mean_free_path_1e-16_ohm_m2": 11.3, "lowest_plasma_frequency_eV": 3.22, "highest_plasma_frequency_eV": 5.93, "resistivity_times_mean_free_path_along_best_axis_1e-16_ohm_m2": 7.37, "resistivity_times_mean_free_path_along_worst_axis_1e-16_ohm_m2": 19.6}, "structure": {"cell": {"a": 3.888, "b": 12.696, "c": 3.224}, "sites": [["Hf", "4i", 0, 0.1362, 0], ["Ni", "4j", 0, 0.3086, 0.5], ["Ga", "2c", 0.5, 0, 0.5]], "relaxed_in": "r²SCAN", "starting_structure": "a calculated one from the Alexandria database"}, "ground_state": {"method": "r²SCAN", "program": "dft", "energy_above_hull_meV_per_atom": 65, "magnetic_order": "none"}, "notes_on_the_results": {"notes": ["The plasma frequency is 5.93 eV along c, 4.43 along a and 3.22 along b, with a root mean square of 4.66. On their own k-mesh, these sums have 0.60 states per eV and atom at the Fermi level.", "The resistivity times λ is 7.37 × 10⁻¹⁶ Ω m² along c, 12.8 along a and 19.6 along b, with a harmonic mean of 11.3.", "The remaining notes are on the crystal's structure and ground state.", "Another structure of this formula, one built by analogy with a form of Hf₂Ni₂In, in space group P4/mbm, lies 32 meV per atom below the crystal."]}, "run_times": {"this_property": ["r²SCAN single point with band energies, 3 runs (5 atoms, 576 k-points): from 18 s (bands at 165 k-points) to 26 s (bands at 432 k-points) on 4 vCPUs (Intel Xeon), summing to 65 s.", "BoltzTraP2, band interpolation and Boltzmann transport, 2 runs (5 atoms, 5 bands): 4 s (165 irreducible k-points) and 4 s (432 irreducible k-points) on 4 vCPUs (AMD EPYC).", "Together these used 4.9 vCPU-minutes."]}}